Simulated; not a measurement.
{"fragment": "CH3Cl", "formula": "CH3Cl", "face": "TiSi(210)", "about": "Part of a network of reactions for the thermal atomic layer deposition of TiSi on itself. The slab was cut from the crystal at rev-vdW-DF2's lattice (a = 6.520, b = 3.632, c = 4.994 Å), and is 8.2 Å thick, with its lowest 56% of atoms held and Si outermost. In rev-vdW-DF2 it had the lowest surface energy of 38 endings of 9 low-index faces that aren't polar, each in its smallest cell, at chemical potentials midway between those of the film's equilibria with its two neighbouring solids. In rev-vdW-DF2's tests of this slab with Cl, CO and an adatom, a finer k-mesh than the energies' moved an energy of adsorption by up to 0.005 eV (0.3%), a wider cell (where the site was the same) by 0.006 eV (0.4%), and more held layers by 0.03 eV (1.6%), where the percentages are of those energies' mean size.", "method": "Plane-wave PAW DFT. rev-vdW-DF2 made the structures and vibrations, from starts that learned potentials proposed, and r²SCAN+rVV10, optB88-vdW and RPBE are single points on those structures. optB88-vdW is close kin to rev-vdW-DF2, so their agreement shows little, and RPBE has no dispersion, so it binds large fragments too weakly. A star marks what is adsorbed. Each fragment is alone in its cell on a clean face, where a film that grows is crowded and rough. Energies are electronic, with no zero-point energy unless they say so. The slab is Ti32Si32, with its lowest 36 atoms held, in a cell of 0.97 nm² by 25 Å, with a dipole correction. Its k-mesh is 2×2 shifted for structures and 3×3 shifted for energies, which are extrapolated from a Gaussian smearing of 0.2 eV. Each energy had a search for lower electronic states. rev-vdW-DF2's also tested for a magnet, and the other methods have spin only where it found one. Free molecules and solids were relaxed in rev-vdW-DF2 too, in cells and meshes of their own, and each method has one cutoff for them and the slab. Atoms count as bonded within 1.22 times the sum of their covalent radii plus 0.1 Å, and hollows of different stacking aren't told apart. Wavenumbers are with the slab held still, so by the reduced mass the stretch of a bond to one of its atoms is too low, by up to about half where that atom is much the lighter.", "search": "The learned potential PET-MAD relaxed 40 starts, which were made by docking it at random sites. It then tried 16 changes to the lowest. Another learned potential relaxed 96 more starts. DFT relaxed 4 of the proposed structures.", "known_errors": ["Against 9 binding energies of H, O and small molecules on Ru, Rh and Ir, derived from measurements, the mean absolute error was 0.33 eV (29% of the mean size) in rev-vdW-DF2, 0.49 (43%) in r²SCAN+rVV10, 0.33 (29%) in optB88-vdW and 0.29 (25%) in RPBE. In rev-vdW-DF2, all of them were too strong. RPBE's error is mostly that of NH₃ and two alkanes, which it binds too weakly or not at all. In rev-vdW-DF2, 7 differences between them of over 0.2 eV (0.61 on average) were 25% off, and 100% had the right sign. So rev-vdW-DF2 missed our pass mark (0.2 eV and 25%, with differences under 50% off and 85% right in sign). Trends between faces are barely tested. No measured case had a halogen, a precursor or a large ligand, or was on Mo or a compound.", "A random 75 early fragments were searched again, about three times as hard and from another seed. In rev-vdW-DF2 that found a state over 0.1 eV lower (3% of a mean formation energy) in 6 of them, by at most 0.8 eV. The larger ones among them had had about 50 to 65 starts on PET-MAD, where later ones have 112."], "adsorption_energy_eV": {"reaction": "CH3Cl(g) → CH3Cl*", "rev-vdW-DF2": -0.73, "r²SCAN+rVV10": -0.77, "optB88-vdW": -0.77, "RPBE": -0.16, "range": "0.61 eV, 100% of their mean size (0.04 eV without RPBE)", "signs": "agree"}, "formation_energy_eV": {"reaction": "CH4(g) + HCl(g) → CH3Cl* + H2(g)", "rev-vdW-DF2": 0.12, "r²SCAN+rVV10": 0.17, "optB88-vdW": 0.06, "RPBE": 0.78, "range": "0.72 eV, 255% of their mean size (0.11 eV without RPBE)", "signs": "agree"}, "desorption": {"about": "Whole, by detailed balance with an ideal gas, assuming that every collision sticks with no barrier, on 15 sites a nm². It may react sooner. The adsorbate's atoms vibrate harmonically on a rigid slab, with imaginary modes and those under 50 cm⁻¹ raised to that, which understates the entropy of what is loosely bound.", "°C": [200, 300, 400], "rev-vdW-DF2_zero_point_change_on_adsorbing_eV": 0.03, "free_energy_of_adsorption_at_10_Pa_eV": {"rev-vdW-DF2": [0.39, 0.61, 0.82], "r²SCAN+rVV10": [0.34, 0.56, 0.78], "optB88-vdW": [0.35, 0.57, 0.79]}, "log10_rate_constant_per_s": {"rev-vdW-DF2": [8.2, 9.4, 10.1], "r²SCAN+rVV10": [7.7, 8.9, 9.8], "optB88-vdW": [7.8, 9.0, 9.9], "range": [0.5, 0.5, 0.3]}, "unbound_at_this_structure_or_too_weakly_bound_for_a_rate_in": ["RPBE"]}, "in_rev-vdW-DF2": {"bonded": "Cl to 1 Ti", "bonds_to_the_slab_Å": {"Cl5–Ti(s)": [2.56]}, "own_bonds_Å": {"C1–H2": 1.1, "C1–H3": 1.09, "C1–H4": 1.09, "C1–Cl5": 1.82}, "bader_charge_e": -0.05, "bader_charges_e": {"C1": 0.09, "H2": 0.06, "H3": 0.06, "H4": 0.05, "Cl5": -0.32}, "work_function_eV": {"clean": 4.59, "with_it": 3.92}, "d_band_centre_of_the_bonded_atoms_when_clean_eV": 0.99, "largest_move_of_a_slab_atom_Å": 0.12, "wavenumbers_cm-1": "47 68 75 129 139 187 624 980 983 1303 1403 1414 2965 3071 3085", "poses_and_their_eV_above_it_on_the_structures_mesh": [["Cl to 1 Ti", 0.0], ["Cl to 1 Ti", 0.03], ["Cl to 1 Ti", 0.08]], "structure_Å": "C1 0.00 0.00 2.98; H2 -0.47 0.85 2.47; H3 1.08 -0.02 2.81; H4 -0.25 -0.03 4.04; Cl5 -0.69 -1.51 2.23; Ti(s) -0.28 -1.60 -0.30"}, "run_times": ["a search for a fragment's poses with the learned potential PET-MAD (69 atoms): 126 s on 16 vCPUs (Intel Xeon).", "relaxations with a learned potential, and not DFT (69 atoms): 16 s on one shared H100.", "rev-vdW-DF2 relaxation of a slab, 5 runs (64 to 69 atoms): 52 to 190 s each on 16 vCPUs (AMD EPYC, Intel Xeon).", "rev-vdW-DF2 single point on a slab, with a search for lower electronic states, 3 runs (64 to 69 atoms): 60 to 227 s each on 16 vCPUs (AMD EPYC, Intel Xeon).", "r²SCAN+rVV10 single point on a slab, with a search for lower electronic states, 2 runs (64 to 69 atoms): 105 to 346 s each on 16 vCPUs (AMD EPYC, Intel Xeon).", "optB88-vdW single point on a slab, with a search for lower electronic states, 2 runs (64 to 69 atoms): 30 to 72 s each on 16 vCPUs (AMD EPYC, Intel Xeon).", "RPBE single point on a slab, with a search for lower electronic states, 2 runs (64 to 69 atoms): 32 to 34 s each on 16 vCPUs (AMD EPYC, Intel Xeon).", "rev-vdW-DF2 force constants of an adsorbate by finite differences in the DFT code (69 atoms): 297 s on 16 vCPUs (AMD EPYC)."]}